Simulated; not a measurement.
{"formula": "W3MoSe2S6", "space_group": "P-6m2", "property": "Bader charges", "method": {"name": "r²SCAN+rVV10, with Bader's analysis of the density", "program": "our DFT code", "known_error": "In our tests on over 100 crystals, our DFT code's and VASP's mean charges of an element differed by 0.01 e in the median, and by about 0.3 e at most, in perchlorates, where our DFT code's match a calculation with all the electrons."}, "notes": ["Sites are numbered by element in the order of the structure's list, and are given only where an element's atoms differ by 0.05 e or more.", "A Bader charge is not an oxidation state: in a salt it's usually smaller, and in an alloy it also counts how the atoms share the space.", "Our own script averages the atoms' charges, and gives any maximum of the density on a bond between two like atoms of a non-metal or metalloid to those atoms.", "The values leave out spin–orbit coupling.", "The remaining notes are on the crystal's structure and ground state.", "With spin–orbit coupling a gap in r²SCAN+rVV10 is usually too narrow, so it needn't be nearer the real one than the gap without."], "caution": "The crystal's structure or ground state is in some doubt; see the notes after the results.", "values": {"mean_charges_e": {"W": 1.35, "Mo": 1.32, "Se": -0.56, "S": -0.71}, "charges_of_unlike_sites_e": {"W1": 1.13, "W2": 1.47, "S1": -0.74, "S2": -0.73, "S3": -0.66}, "mean_basin_volumes_Å3": {"W": 13.1, "Mo": 12.5, "Se": 22.8, "S": 21.2}}, "structure": {"cell": {"a": 3.202, "c": 25.292}, "sites": [["W", "1a", 0, 0, 0], ["W", "2h", "1/3", "2/3", 0.2546], ["Mo", "1b", 0, 0, 0.5], ["Se", "2h", "1/3", "2/3", 0.0673], ["S", "2g", 0, 0, 0.1932], ["S", "2g", 0, 0, 0.3159], ["S", "2h", "1/3", "2/3", 0.4389]], "relaxed_in": "r²SCAN+rVV10", "starting_structure": "a calculated one from the Alexandria database"}, "ground_state": {"method": "r²SCAN+rVV10", "program": "our DFT code", "energy_above_hull_meV_per_atom": 26, "magnetic_order": "none"}, "notes_on_the_results": {"notes": ["The remaining notes are on the crystal's structure and ground state.", "The crystal's relaxation began in space group P3m1 with 12 atoms in the primitive cell, and ended within 0.03 Å of the higher symmetry of space group P-6m2.", "At its size, the gap in r²SCAN+rVV10 is typically 20 to 40% too narrow, by our tests, and can be under half the real one."]}, "run_times": {"this_property": ["Our DFT code, r²SCAN+rVV10 single point with Bader charges (12 atoms, 288 k-points): 2.0 min on 4 vCPUs (Intel Xeon)."]}}